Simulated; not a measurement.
{"formula": "SrTiF6·2H2O", "space_group": "P2_1/c", "property": "relaxed structure and formation energy", "method": {"name": "r²SCAN", "program": "dft", "known_error": "On oxides and halides in our tests, it missed measured formation enthalpies by 0.07 eV per atom and volumes by 1% on average. Its competing phases and elements may have used any of our builds. Put on one zero, their energies agreed within 0.13 meV per atom in nine of ten, but about one magnetic run in fifty ended in another state."}, "notes": ["The hull is built from a list of measured and predicted phases of these elements, in the same method. Most of those were relaxed by a learned potential and then loosely by DFT, which in a few left the potential's cell as it was.", "In our tests the cohesive energies of 22 transition metals missed by 0.4 eV per atom on average, and a compound carries its elements' errors in proportion.", "The formation energy leaves out zero-point energy, which matters with so much hydrogen.", "A label such as O1 counts that element's sites, in the structure's order.", "Our list of phases has no other structure of this formula, so none was compared.", "In a wide-gap oxide of Ti, V, Nb, Ta, Mo or W, the gap in r²SCAN is typically 0 to 15% below the measured edge of absorption, by our tests."], "structure": {"cell": {"a": 5.995, "b": 9.722, "c": 11.748, "beta": 110.55}, "sites": [["Sr", "4e", 0.2247, 0.1821, 0.0496], ["Ti", "4e", 0.1368, 0.5361, 0.23], ["O", "4e", 0.2047, 0.5852, 0.5906], ["O", "4e", 0.4411, 0.7003, 0.0127], ["H", "4e", 0.226, 0.6018, 0.6753], ["H", "4e", 0.3115, 0.6493, 0.571], ["H", "4e", 0.3245, 0.6509, 0.9456], ["H", "4e", 0.4737, 0.642, 0.0832], ["F", "4e", 0.002, 0.6555, 0.3137], ["F", "4e", 0.0084, 0.6385, 0.0886], ["F", "4e", 0.1443, 0.5673, 0.8131], ["F", "4e", 0.2741, 0.0585, 0.8776], ["F", "4e", 0.2767, 0.0898, 0.6565], ["F", "4e", 0.4128, 0.6474, 0.2689]], "relaxed_in": "r²SCAN", "before_relaxation": {"source": "a calculated one from the Materials Project", "space_group": "P2_1/c", "cell": {"a": 6.073, "b": 9.865, "c": 11.926, "beta": 110.75}, "sites": [["Sr", "4e", 0.2184, 0.1868, 0.0493], ["Ti", "4e", 0.1384, 0.5358, 0.232], ["O", "4e", 0.2043, 0.5817, 0.5897], ["O", "4e", 0.4513, 0.6929, 0.0141], ["H", "4e", 0.2242, 0.6078, 0.6723], ["H", "4e", 0.3261, 0.6325, 0.57], ["H", "4e", 0.3298, 0.6465, 0.9472], ["H", "4e", 0.4763, 0.6356, 0.0848], ["F", "4e", 0.0046, 0.6565, 0.3136], ["F", "4e", 0.018, 0.6379, 0.0905], ["F", "4e", 0.1442, 0.5657, 0.8136], ["F", "4e", 0.2718, 0.0605, 0.8794], ["F", "4e", 0.2785, 0.0904, 0.6595], ["F", "4e", 0.4171, 0.6446, 0.2742]]}}, "values": {"formation_energy_eV_per_atom": -2.705, "energy_above_hull_meV_per_atom": 0, "cohesive_energy_eV_per_atom": 4.62, "band_gap_eV": 4.79, "gap_is_direct": false, "least_direct_gap_eV": 4.8, "density_g_per_cm3": 2.96, "volume_Å3_per_atom": 11.45, "magnetic_order": "none", "dimensions_of_bonding": 3, "is_polar": false, "nearest_neighbours_Å": {"O–H": 0.97, "H–F": 1.75, "Ti–F": 1.86, "Sr–F": 2.45}, "neighbours": {"Sr": "5 F at 2.45 to 2.51 Å and 3 O (1 at 2.62, 1 at 2.65 and 1 at 2.69 Å)", "Ti": "6 F at 1.86 to 1.89 Å [TiF₆ octahedron]", "O1": "2 H at 0.97 and 0.98 Å (106° apart) and 2 Sr at 2.65 and 2.69 Å (Sr–O–Sr 109°)", "O2": "2 H at 0.97 and 0.98 Å (106° apart) and 1 Sr at 2.62 Å", "H1 and H3": "1 O at 0.97 to 0.98 Å, facing 1 F at 1.75 to 1.88 Å (O–H···F 151 to 171°)", "H2": "1 O at 0.98 Å, facing 1 O at 1.89 Å (O–H···O 165°)", "H4": "1 O at 0.97 Å, facing 1 F at 2.34 Å (O–H···F 137°)", "F1, F2, F4, F5 and F6": "1 Ti at 1.86 to 1.89 Å and 1 Sr at 2.45 to 2.51 Å", "F3": "1 H at 1.75 Å (bonded to another atom) and 1 Ti at 1.87 Å"}, "lowest_mixture_of_other_formulas": [{"formula": "SrTiF6", "space_group": "R-3m", "share_of_atoms": 0.571, "formation_energy_eV_per_atom": -3.926, "structure_is_by_analogy": true}, {"formula": "H2O", "space_group": "Cmc2_1", "share_of_atoms": 0.429, "formation_energy_eV_per_atom": -1.045, "structure_is_from": "the Materials Project"}], "energy_above_that_mixture_meV_per_atom": -14}, "notes_on_the_results": {"notes": ["DFT reaches this structure both by itself and after a learned potential has taken the relaxation's first steps. No distortion of lower symmetry was looked for, except any that an order of spins or orbitals brings, so the crystal may be unstable against one.", "Through its 3 O and 5 F, Sr shares an edge with 1 Sr, and corners with 5 Ti. Through its 6 F, Ti shares corners with 5 Sr.", "The formation energy is relative to fcc Sr (ferromagnetic in r²SCAN, unlike the real metal; the moments lower that metal by about 8 meV per Sr atom), ω-Ti (lower in r²SCAN than its usual form), O₂ molecules, H₂ molecules and F₂ molecules.", "The relaxed crystal is itself among the listed phases, one from the Materials Project, and the Materials Project or the COD lists a sample in its space group.", "No moments survive from a start with parallel spins.", "The band gap is indirect, from the zone-boundary point k = (0.5, 0.5, 0) to Γ. The least direct gap lies at the zone-boundary point k = (0.5, 0, 0). Here k is in the reciprocal axes of the conventional cell."]}, "run_times": {"relaxation_and_ground_state": ["The learned potential PET-MAD, first guess at the structure, which DFT may not use (56 atoms): 18 s on 4 vCPUs (Intel Xeon).", "r²SCAN single point, 3 runs (56 atoms): from 12 s (16 k-points, spin-polarised) to 22 s (72 k-points) on 16 vCPUs (AMD EPYC), summing to 52 s.", "r²SCAN relaxation, 2 runs (56 atoms, 7 steps): 14 s (12 k-points) and 30 s (16 k-points) on 16 vCPUs (AMD EPYC).", "r²SCAN single point with band energies, 2 runs (56 atoms, 16 k-points): 17 s (bands at 24 k-points) and 29 s (bands at 69 k-points) on 16 vCPUs (AMD EPYC).", "Together these used 39 vCPU-minutes."]}}